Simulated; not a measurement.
{"formula": "MgHgO2", "space_group": "R-3m", "property": "point defect", "of": {"defect": "Al on Mg's site"}, "method": {"name": "HSE06 supercell at one k-point, with the atoms held where r²SCAN left them after a search in PBEsol, and corrected for its size", "program": "VASP 6.6.1, with our DFT code for the band gap and the permittivities, and pydefect 0.10.1 for the correction", "known_error": "Twenty donors' levels were 0.13 eV from measured ones on average, but the eight deeper than 0.1 eV were 0.3 off and the worst 1.2."}, "notes": ["Charges from +1 to −1 were calculated, in a supercell of 64 atoms whose images lie 9.5 Å apart. There, at one mean-value k-point, away from Γ, VASP relaxed nine defect structures with PBEsol, and then, with r²SCAN, the best at each charge that the defect held. A relaxation stops, often at its first step in the second functional, once it is predicted to gain under 4 meV more in the first or 8 meV in the second, and that gain is counted. One that runs out of steps may have up to 50 meV left. The size correction (after Kumagai and Oba) uses a static permittivity of 7.3 to 9.9 by axis.", "Only the nearest neighbours are listed, so longer bonds may be left out.", "The remaining notes are on the crystal's structure and ground state.", "The gap in r²SCAN is typically 20 to 30% too narrow, by our tests.", "With spin–orbit coupling a gap in r²SCAN is usually too narrow, so it needn't be nearer the real one than the gap without."], "caution": "Some of these results are doubtful; see the notes after them.", "values": {"host_band_gap_eV": 3.21, "stable_charges": [1, 0], "further_charges_may_be_stable": true, "transition_levels": [{"charges": "+1/0", "above_valence_band_eV": null, "below_conduction_band_eV": null}]}, "structure": {"cell": {"a": 3.199, "c": 18.042}, "sites": [["Mg", "3a", 0, 0, 0], ["Hg", "3b", 0, 0, 0.5], ["O", "6c", 0, 0, 0.3905]], "relaxed_in": "r²SCAN", "starting_structure": "a calculated one, made by putting other elements into a structure from the Materials Project or the Crystallography Open Database and relaxing it with the learned potential PET-OMat"}, "ground_state": {"method": "r²SCAN", "program": "our DFT code", "energy_above_hull_meV_per_atom": 0, "magnetic_order": "none"}, "notes_on_the_results": {"notes": ["VASP then ran HSE06 on two of the defect's structures and on the perfect cell, with the atoms held. Those are the states that were stable in r²SCAN or might become so, and the hybrid hasn't tested any other charge. The valence-band top is the perfect cell's highest level, moved by r²SCAN's step from its k-point to the true top, and the gap of 3.2 eV is HSE06's by our DFT code. These values leave out spin–orbit coupling, which narrows the ground state's gap by 0.13 eV.", "As the Fermi level rises through the gap, the defect's charge goes from +1 to 0. (+1/0) isn't settled: at a charge of 0, the study in r²SCAN, with self-interaction taken out, traps its electron, and the hybrid binds it less than that study does, and by under 0.6 eV if at all, on a structure from that study. It isn't known whether the defect can turn negative.", "Counting from the valence-band top, the study from r²SCAN's energies, in the same gap, has (+1/0) at 2.77 eV. That study's energy at a charge of 0 isn't plain r²SCAN's, whose self-interaction tends to spread a carrier. The trapped electron's energy is taken from its orbital, as calculated in the same structure without that carrier. Not all of that study's levels are settled.", "At a charge of +1, it has 6 O at 1.95 Å, where Mg had 6 O at 2.12 Å.", "With self-interaction taken out, the study in r²SCAN traps an electron 0.44 eV from the conduction-band bottom, at a charge of 0. Methods can differ by half an eV or more on such a carrier, even on one structure.", "At a charge of −1 the extra electrons spread widely from each of the search's usual starting structures that settled in PBEsol, whose conduction band lies too low. So three distorted starting structures were relaxed again at a k-point where that band lies 0.22 eV higher. None gave a settled structure with those electrons localised in the gap. A DX centre isn't ruled out.", "These further numbers aren't settled. A state at a charge of 0 isn't counted, since a carrier is bound less than in r²SCAN with its self-interaction taken out. If it is counted, then by HSE06's own states, at +1 and 0, (+1/0) lies 0.05 eV inside the conduction band.", "No starting structure put a second electron into the first one's distortion, so a state with two may lie lower than any here, which would deepen its level or add one.", "HSE06 often makes so wide a gap too narrow, by a few tenths of an eV or, in the widest, by over 2 eV, so levels may lie further from one edge or both than is given, and one just inside the true gap may be missed."]}, "run_times": {"this_property": ["Our DFT code, r²SCAN single point (4 atoms, 196 k-points): 3 s on 4 vCPUs (AMD EPYC 9R45).", "Our DFT code, HSE06 single point with band energies (4 atoms, 196 k-points, bands at 3 k-points): 15 s on 16 vCPUs (Intel Xeon).", "Our DFT code, r²SCAN single point with band energies (4 atoms, 432 k-points, bands at 4 k-points): 4 s on 4 vCPUs (Intel Xeon 6975P-C).", "Our DFT code, r²SCAN DFPT Γ-point phonons, permittivity and Born charges with their ground state (4 atoms, 338 k-points, further k-points of its own for the field's response): 25 s on 4 vCPUs (Intel Xeon 6975P-C).", "pydefect, finite-size charge corrections, 12 runs: 3 to 4 s each on 4 vCPUs (AMD EPYC), summing to 37 s.", "Its runs, timed or not, include those on the perfect crystal, and the semilocal search for the defect's structures."]}}